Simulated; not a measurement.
{"formula": "Co2P2O7·2H2O", "space_group": "P2_1/c", "property": "band gap and magnetic moments under pressure", "method": {"name": "r²SCAN+U (U = 2.3 eV on Co), from cells of slightly less and more volume with the shape and atoms relaxed, at 0 K", "program": "dft", "known_error": "In our tests of r²SCAN on nine mostly stiff crystals without moments, the gap's dE/d ln V was on average 1.0 eV from the measured one and its dE/dP 7 meV per GPa, though a soft crystal's error per GPa can be many times that, and those tests say nothing of a magnet's slopes."}, "notes": ["The remaining notes are on the crystal's structure and ground state.", "In our tests on oxides, the gap in r²SCAN with a U missed measured ones by 0.5 eV on average, and was about as often too wide as too narrow.", "r²SCAN+U can choose the wrong magnetic order, or give one to a crystal that really has none."], "caution": "Some of these results are doubtful; see the notes after them.", "values": {"gap_slope_with_pressure_meV_per_GPa": -11.4, "gap_slope_with_log_volume_eV": 0.8, "least_direct_gap_slope_with_log_volume_eV": 0.81, "log_moment_slope_with_log_volume": 0.0, "hydrostatic_bulk_modulus_GPa": 70.9}, "structure": {"cell": {"a": 6.337, "b": 13.982, "c": 9.275, "beta": 127.68}, "sites": [["Co", "4e", 0.1836, 0.1118, 0.4174], ["Co", "4e", 0.2959, 0.747, 0.8488], ["H", "4e", 0.0364, 0.5509, 0.6919], ["H", "4e", 0.1511, 0.0255, 0.759], ["H", "4e", 0.364, 0.6026, 0.533], ["H", "4e", 0.4393, 0.1743, 0.8168], ["P", "4e", 0.1407, 0.1875, 0.0739], ["P", "4e", 0.3872, 0.584, 0.1494], ["O", "4e", 0.0331, 0.5032, 0.281], ["O", "4e", 0.0524, 0.2044, 0.1928], ["O", "4e", 0.0819, 0.6609, 0.6213], ["O", "4e", 0.194, 0.6446, 0.1567], ["O", "4e", 0.3227, 0.23, 0.6002], ["O", "4e", 0.3189, 0.0208, 0.6287], ["O", "4e", 0.3257, 0.0933, 0.1538], ["O", "4e", 0.4299, 0.6243, 0.0155], ["O", "4e", 0.491, 0.6522, 0.5614]], "relaxed_in": "r²SCAN+U (U = 2.3 eV on Co)", "starting_structure": "a calculated one from the Materials Project"}, "ground_state": {"method": "r²SCAN+U", "program": "dft", "energy_above_hull_meV_per_atom": 0, "band_gap_eV": 3.74, "magnetic_order": "antiferromagnetic"}, "notes_on_the_results": {"notes": ["With 2% less and more volume (steps of 0.02 in ln V), and the shape and atoms relaxed, in the same magnetic order, the pressure changes by +1.49 and −1.35 GPa, which is a bulk modulus of 70.9 GPa. Each 1% of volume changes a by 0.23%, b by 0.48% and c by 0.16%, and the angles too.", "The r²SCAN+U gap changes by −18 meV when squeezed and by +14 meV when stretched, so dE/d ln V is 0.80 eV and dE/dP is −11.4 meV per GPa.", "The gap stays direct, so the least direct gap has nearly the same slope.", "The integral of the spin density's size, which is 0.35 μB per atom, changes by −0.01% when squeezed and by +0.01% when stretched, so d ln m/d ln V is 0.00.", "A slope of under 1 eV in the volume is within the method's error, so even its sign is unsure."]}, "run_times": {"this_property": ["r²SCAN+U relaxation in a fixed cell, 7 runs (136 atoms, 36 k-points, spin-polarised): from 14 min (7 steps) to 41 min (8 steps) on 16 vCPUs, summing to 2.5 h.", "r²SCAN+U single point with band energies, 3 runs (136 atoms, 36 k-points, bands at 17 k-points, spin-polarised): 2.7 to 5.5 min each on 16 vCPUs, summing to 11 min.", "Together these used 43 vCPU-hours."]}}